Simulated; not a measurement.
{"material": "amorphous SiO₂/largely crystalline HfO₂ with an oxide layer of 75% Na and 25% Ta", "family": "dipole layers between amorphous silica and largely crystalline hafnia", "design": {"dopant": "Na", "codopant": "Ta", "share": 25}, "added_cations_1e14_per_cm2": {"Na": 5.44, "Ta": 1.81}, "method": "Learned potentials made this structure. NEP89 quenched the two films, and PET-MAD relaxed them, and then, with every mass set to 25 u, melted the middle of the stack at 5000 K, held it at 3200 K for 4.5 ps, cooled it to 1400 K in 9 ps and then to 100 K, and relaxed it. r²SCAN at 500 eV (PAW, Γ point, dipole correction) then relaxed it for up to 12 steps, towards 0.12 eV/Å. Atoms tagged 0 stayed where the potentials put them, and those tagged 2 moved as one body. The undoped stacks' and crystalline oxides' values were calculated beforehand in the DFT code, with the same PAW files. A threshold shift is the vacuum step of a blank, which is the same stack with a layer of HfO₂, less this stack's.", "check_against_measurements": "This method missed its check: for six elements, differences between mean shifts were 0.32 V off, where 0.25 was allowed and predicting no change gives 0.44. That supports a large change's direction, and not its size. The other quantities are unchecked. No measured shift was compared for Na.", "limits": "There is no silicon channel, gate metal or fixed charge, and the layer was put at the interface by hand. The potentials have no explicit long-range electrostatics. PET-MAD's energies favour large dipoles more than r²SCAN's do, so it probably exaggerates differences between layers. The slab's free faces can set its gap. The melt's height is fixed by an assumed volume for each oxide, which the added thickness mostly repeats.", "note": "This is one small glass. Its step scatters from glass to glass by 0.6 to 1.2 V, depending on the layer, so only the mean of many is a prediction. A state's shares are as the DFT code divides it among the atoms, and another division would give other shares.", "zero_of_the_shifts": "The blank only adds HfO₂ to HfO₂, which should shift nothing, yet its vacuum step lies 0.26 ± 0.05 V from that of the stack with no layer, for an unknown cause. So the zero of these shifts is unsure by about that much, and those from the blank were mostly more negative than the measured ones.", "threshold_shift_of_all_cells_V": {"mean": -1.334, "standard_error": 0.088, "cells": 127, "mean_from_the_stack_with_no_layer": -1.066}, "r2SCAN": {"vacuum_step_hafnia_less_silica_eV": -0.771, "slab_gap_eV": 4.113, "highest_filled_state_shares": {"O": 0.95, "Si": 0.0, "Hf": 0.05, "Ta": 0.0, "Na": 0.0}, "lowest_empty_state_shares": {"O": 0.35, "Si": 0.01, "Hf": 0.1, "Ta": 0.53, "Na": 0.01}, "threshold_shift_V": -0.869, "largest_force_left_eV_per_angstrom": 0.1, "dopants": {"Na": {"effective_coordination_number": 4.32, "oxygen_bond_angstrom": 2.441, "share_of_its_oxygens_on_Si": 0.43, "share_of_its_oxygens_on_Hf": 0.78}, "Ta": {"effective_coordination_number": 5.21, "oxygen_bond_angstrom": 1.954, "share_of_its_oxygens_on_Si": 0.3, "share_of_its_oxygens_on_Hf": 0.6}}, "Si_O_Si_bridges": 42, "oxygens_on_one_Si": 12, "O_O_bonds": 0}, "HSE06_on_that_structure": {"vacuum_step_hafnia_less_silica_eV": -0.827, "slab_gap_eV": 5.231}, "structure_from_the_learned_potentials": {"cell_angstrom": [10.5, 10.5, 29.0], "elements": "O O Si O Si O Si O O O O Si O Si O O Si O O O O O O Si O O O O Si O O O Si Si Si O O Si O O Si O Si O O Si Si O O Si O Si Si O Si Si O O O O O O O O O O O Si O O Si Si O O Hf Hf O O O Hf Hf O O O O Hf Hf O Hf O Hf Hf O O O O O O O Hf Hf O O O O O O O O O Hf Hf O O O Hf Hf O O Hf O Hf O O O O Hf O Hf Hf O Hf Hf O O O O O Hf O Hf O O O Ta O Ta Na O O O O Na O O Na Na Na Na O", "tags": "0000110011101101010100000011000010000101101100111010111101000110010010101112212211121221222121112122111121111221121212222122211122211222121212211111111111111111", "positions_angstrom": [[2.664, 7.051, 7.675], [5.564, 3.476, 8.146], [6.219, 0.589, 7.176], [2.446, 10.055, 9.086], [3.948, 4.396, 11.879], [9.674, 0.028, 9.454], [6.163, 3.412, 6.646], [1.375, 8.033, 5.642], [8.656, 6.043, 12.544], [6.846, 6.273, 10.378], [1.046, 9.877, 13.255], [8.824, 4.387, 7.464], [4.408, 5.989, 11.892], [6.804, 9.439, 11.918], [7.292, 1.156, 8.288], [9.324, 1.559, 13.006], [5.41, 6.345, 6.152], [3.829, 7.366, 9.872], [6.736, 7.254, 5.843], [9.242, 7.138, 10.167], [0.376, 8.959, 7.894], [8.032, 5.595, 8.144], [9.531, 3.603, 8.704], [0.558, 3.048, 8.726], [3.46, 4.846, 8.725], [6.916, 9.828, 6.442], [6.374, 10.304, 13.159], [7.154, 10.208, 10.505], [0.179, 8.973, 6.295], [4.008, 6.889, 5.458], [3.392, 2.081, 8.746], [5.607, 4.732, 5.829], [1.211, 3.171, 11.708], [7.649, 8.38, 6.634], [3.836, 6.4, 8.602], [9.908, 4.815, 6.323], [5.872, 1.86, 6.179], [9.197, 7.358, 11.787], [5.21, 6.528, 7.751], [0.851, 9.116, 10.676], [8.875, 2.69, 11.961], [7.77, 8.082, 8.244], [4.141, 7.561, 11.42], [2.843, 8.166, 12.21], [9.162, 8.438, 5.996], [3.307, 0.58, 8.124], [7.912, 6.781, 9.25], [8.442, 2.006, 10.555], [1.516, 1.933, 12.651], [0.934, 4.253, 6.218], [2.332, 4.339, 12.012], [4.21, 3.451, 9.01], [8.168, 0.676, 9.648], [8.164, 8.544, 12.199], [0.695, 9.806, 9.231], [10.212, 6.562, 16.871], [0.987, 2.714, 5.596], [4.509, 3.544, 10.616], [1.383, 4.032, 7.747], [1.86, 5.415, 5.585], [4.829, 0.07, 7.872], [1.27, 2.848, 10.132], [10.188, 3.724, 11.898], [2.594, 0.757, 6.669], [7.766, 3.491, 6.664], [7.589, 3.554, 12.42], [0.278, 0.039, 5.789], [2.464, 6.873, 6.055], [5.49, 8.377, 11.726], [0.528, 1.597, 7.978], [1.283, 8.719, 12.165], [1.073, 1.298, 6.448], [3.188, 3.742, 14.973], [6.293, 6.093, 14.013], [4.795, 4.965, 14.918], [2.427, 8.52, 23.121], [0.956, 8.523, 21.727], [6.858, 9.42, 16.23], [8.927, 8.531, 21.52], [2.429, 1.518, 23.12], [1.453, 4.938, 19.321], [7.101, 9.254, 19.144], [9.515, 5.683, 15.675], [1.281, 10.271, 23.542], [9.168, 0.183, 17.826], [2.428, 5.016, 23.118], [10.345, 3.269, 22.005], [5.192, 3.065, 19.667], [7.682, 5.022, 23.105], [3.726, 6.769, 23.491], [5.091, 6.771, 22.015], [3.57, 1.713, 19.391], [3.725, 10.269, 23.496], [0.303, 2.514, 17.471], [2.577, 6.555, 19.197], [3.921, 2.23, 17.44], [8.928, 1.521, 21.523], [6.389, 1.052, 17.501], [0.96, 5.019, 21.722], [5.089, 10.27, 22.018], [8.776, 5.178, 19.489], [4.979, 3.942, 13.036], [2.085, 3.05, 19.677], [7.725, 6.765, 19.491], [3.673, 8.524, 21.535], [7.925, 3.866, 18.16], [10.169, 3.473, 19.927], [3.914, 6.599, 15.47], [0.179, 3.046, 14.946], [6.203, 8.522, 21.722], [5.092, 3.27, 22.015], [9.478, 3.614, 16.428], [5.695, 4.331, 16.495], [6.205, 1.519, 21.728], [1.153, 7.266, 16.567], [10.346, 6.771, 22.004], [5.607, 9.707, 18.064], [8.978, 6.774, 23.473], [6.535, 10.268, 23.54], [7.68, 8.522, 23.107], [8.931, 5.022, 21.52], [6.81, 5.392, 12.251], [1.281, 3.271, 23.542], [8.976, 10.273, 23.483], [3.677, 1.517, 21.534], [10.234, 10.129, 19.944], [8.848, 8.502, 19.344], [1.961, 0.586, 18.767], [7.683, 1.519, 23.111], [10.343, 10.273, 22.008], [3.725, 3.266, 23.491], [6.09, 2.997, 17.872], [0.295, 1.516, 19.249], [6.205, 5.022, 21.721], [6.536, 3.274, 23.536], [1.284, 6.768, 23.536], [4.072, 8.459, 17.592], [8.976, 3.272, 23.476], [2.978, 6.788, 17.221], [3.677, 5.016, 21.535], [2.287, 2.83, 16.385], [0.959, 1.522, 21.726], [6.537, 6.772, 23.535], [4.668, 10.483, 19.674], [0.436, 1.064, 14.077], [8.045, 2.29, 15.956], [8.108, 0.389, 16.361], [0.735, 9.764, 16.744], [9.575, 0.078, 15.155], [2.299, 4.719, 17.418], [10.334, 6.585, 19.929], [0.204, 7.506, 12.457], [0.079, 5.29, 13.664], [9.316, 7.779, 17.43], [10.276, 5.23, 17.909], [6.068, 1.939, 13.102], [2.479, 8.884, 19.702], [5.134, 8.758, 14.497], [7.719, 7.255, 15.425], [1.747, 1.035, 15.458]]}, "structure_after_r2SCAN": {"cell_angstrom": [10.5, 10.5, 29.0], "elements": "O O Si O Si O Si O O O O Si O Si O O Si O O O O O O Si O O O O Si O O O Si Si Si O O Si O O Si O Si O O Si Si O O Si O Si Si O Si Si O O O O O O O O O O O Si O O Si Si O O Hf Hf O O O Hf Hf O O O O Hf Hf O Hf O Hf Hf O O O O O O O Hf Hf O O O O O O O O O Hf Hf O O O Hf Hf O O Hf O Hf O O O O Hf O Hf Hf O Hf Hf O O O O O Hf O Hf O O O Ta O Ta Na O O O O Na O O Na Na Na Na O", "tags": "0000110011101101010100000011000010000101101100111010111101000110010010101112212211121221222121112122111121111221121212222122211122211222121212211111111111111111", "positions_angstrom": [[2.664, 7.051, 7.675], [5.564, 3.476, 8.146], [6.219, 0.589, 7.176], [2.446, 10.055, 9.086], [3.957, 4.339, 11.895], [9.682, 0.019, 9.464], [6.163, 3.412, 6.646], [1.375, 8.033, 5.642], [8.63, 6.014, 12.552], [6.844, 6.257, 10.386], [1.034, 9.775, 13.248], [8.824, 4.387, 7.464], [4.418, 5.939, 11.897], [6.826, 9.414, 11.923], [7.292, 1.156, 8.288], [9.291, 1.451, 12.953], [5.41, 6.345, 6.152], [3.856, 7.352, 9.876], [6.736, 7.254, 5.843], [9.246, 7.094, 10.155], [0.376, 8.959, 7.894], [8.032, 5.595, 8.144], [9.531, 3.603, 8.704], [0.558, 3.048, 8.726], [3.46, 4.846, 8.725], [6.916, 9.828, 6.442], [6.427, 10.255, 13.19], [7.153, 10.189, 10.505], [0.179, 8.973, 6.295], [4.008, 6.889, 5.458], [3.392, 2.081, 8.746], [5.607, 4.732, 5.829], [1.213, 3.104, 11.713], [7.649, 8.38, 6.634], [3.836, 6.4, 8.602], [9.908, 4.815, 6.323], [5.872, 1.86, 6.179], [9.192, 7.307, 11.774], [5.21, 6.528, 7.751], [0.864, 9.07, 10.661], [8.873, 2.636, 11.956], [7.77, 8.082, 8.244], [4.163, 7.515, 11.432], [2.844, 8.096, 12.197], [9.162, 8.438, 5.996], [3.307, 0.58, 8.124], [7.901, 6.772, 9.253], [8.438, 2.003, 10.528], [1.491, 1.823, 12.605], [0.934, 4.253, 6.218], [2.344, 4.26, 12.045], [4.21, 3.451, 9.01], [8.168, 0.661, 9.648], [8.189, 8.518, 12.18], [0.7, 9.791, 9.239], [10.202, 6.374, 16.865], [0.987, 2.714, 5.596], [4.514, 3.532, 10.608], [1.383, 4.032, 7.747], [1.86, 5.415, 5.585], [4.829, 0.07, 7.872], [1.274, 2.843, 10.125], [10.191, 3.662, 11.909], [2.594, 0.757, 6.669], [7.766, 3.491, 6.664], [7.602, 3.515, 12.431], [0.278, 0.039, 5.789], [2.464, 6.873, 6.055], [5.502, 8.345, 11.754], [0.528, 1.597, 7.978], [1.287, 8.642, 12.146], [1.073, 1.298, 6.448], [3.218, 3.524, 14.958], [6.289, 5.984, 14.058], [4.76, 4.83, 14.944], [2.36, 8.187, 23.092], [0.89, 8.19, 21.698], [6.888, 9.329, 16.167], [8.86, 8.198, 21.491], [2.362, 1.185, 23.091], [1.434, 4.688, 19.276], [7.155, 9.027, 19.041], [9.526, 5.534, 15.628], [1.214, 9.938, 23.512], [9.148, 0.459, 17.764], [2.361, 4.683, 23.089], [10.278, 2.936, 21.976], [5.123, 2.778, 19.703], [7.614, 4.689, 23.076], [3.659, 6.436, 23.461], [5.024, 6.438, 21.986], [3.445, 1.432, 19.388], [3.658, 9.936, 23.466], [0.346, 2.471, 17.413], [2.531, 6.33, 19.189], [3.887, 2.001, 17.454], [8.861, 1.188, 21.494], [6.374, 0.922, 17.466], [0.893, 4.686, 21.693], [5.022, 9.937, 21.988], [8.724, 4.825, 19.45], [4.999, 3.872, 13.031], [2.143, 2.902, 19.703], [7.625, 6.392, 19.462], [3.606, 8.191, 21.506], [7.876, 3.577, 18.07], [10.096, 3.138, 19.88], [3.756, 6.4, 15.377], [0.115, 2.898, 14.854], [6.136, 8.189, 21.692], [5.025, 2.937, 21.985], [9.448, 3.459, 16.353], [5.512, 4.284, 16.642], [6.138, 1.186, 21.699], [1.152, 7.076, 16.616], [10.279, 6.438, 21.974], [5.638, 9.521, 18.016], [8.911, 6.441, 23.444], [6.468, 9.936, 23.51], [7.613, 8.189, 23.077], [8.864, 4.69, 21.491], [6.792, 5.337, 12.27], [1.214, 2.938, 23.512], [8.909, 9.94, 23.454], [3.61, 1.184, 21.505], [10.113, 9.776, 19.844], [8.793, 8.087, 19.382], [1.815, 0.39, 18.697], [7.616, 1.186, 23.081], [10.276, 9.94, 21.978], [3.658, 2.933, 23.461], [5.944, 2.83, 17.905], [0.055, 1.215, 19.106], [6.138, 4.689, 21.691], [6.469, 2.941, 23.507], [1.216, 6.435, 23.507], [4.179, 8.193, 17.531], [8.909, 2.939, 23.447], [2.99, 6.567, 17.22], [3.61, 4.684, 21.505], [2.291, 2.649, 16.39], [0.892, 1.189, 21.696], [6.47, 6.44, 23.505], [4.614, 10.211, 19.607], [0.408, 0.971, 14.039], [7.946, 2.191, 15.709], [8.064, 0.363, 16.277], [0.763, 9.589, 16.673], [9.557, -0.039, 15.139], [2.298, 4.537, 17.384], [10.239, 6.286, 19.904], [0.211, 7.421, 12.416], [0.082, 5.246, 13.62], [9.294, 7.589, 17.414], [10.213, 5.018, 17.865], [6.213, 1.9, 13.356], [2.404, 8.634, 19.679], [5.225, 8.648, 14.487], [7.814, 7.229, 15.327], [1.702, 0.899, 15.429]]}, "run_times": ["melt and quench of 2 cells with the learned potential PET-MAD, 64 runs (160 atoms): 1,994 to 6,026 s each on 4 vCPUs (AMD EPYC, Intel Xeon).", "r²SCAN relaxation, 127 runs (160 atoms): 106 to 1,113 s each on 16 vCPUs (AMD EPYC, Intel Xeon).", "HSE06 single point, 4 runs (160 atoms): 590 to 739 s each on 16 vCPUs (AMD EPYC, Intel Xeon)."]}